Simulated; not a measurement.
{"step": "CH3OH* → CH3O* + H*", "covered_by": "Cl*, 10 in the cell, or 8.9 a nm²", "face": "Mo(110)", "about": "Part of a network of reactions for the thermal atomic layer deposition of Mo on itself. The slab was cut from the crystal at rev-vdW-DF2's lattice (a = 3.149 Å), and is 6.7 Å thick, with its lowest 50% of atoms held. In rev-vdW-DF2's tests of this slab with Cl, CO and an adatom, a finer k-mesh than the energies' moved an energy of adsorption by up to 0.03 eV (1.5%), a wider cell (where the site was the same) by 0.02 eV (0.8%), and more held layers by 0.02 eV (0.9%), where the percentages are of those energies' mean size. ", "method": "Plane-wave PAW DFT in our DFT code. rev-vdW-DF2 made the structures and vibrations, from starts that learned potentials proposed, and r²SCAN+rVV10, optB88-vdW and RPBE are single points on those structures. optB88-vdW is close kin to rev-vdW-DF2, so their agreement shows little. RPBE has no dispersion, so it binds large fragments too weakly, to the slab and to each other. A star marks what is adsorbed. Energies are electronic, with no zero-point energy unless they say so. PET-MAD ran with D3 dispersion. The slab is Mo64, with its lowest 32 atoms held, in a cell of 1.12 nm² by 25 Å, with a dipole correction. Its k-mesh is 2×2 shifted for structures and 3×3 for energies, which are extrapolated from a Gaussian smearing of 0.2 eV. Each energy had a search for lower electronic states. rev-vdW-DF2's also tested for a magnet, and the other methods have spin only where it found one. In a bond or a structure the slab's atoms are marked (s) and the layer's (l), and z is from the slab's highest atom under the layer alone. Atoms count as bonded within 1.22 times the sum of their covalent radii plus 0.1 Å, and hollows of different stacking aren't told apart. Wavenumbers are with the slab held still, so by the reduced mass the stretch of a bond to one of its atoms is too low, by up to about half where that atom is much the lighter. The layer is held still too, so the stretch of a heavy atom's bond to one of its light atoms can be several times too low. The layer's copies are spectators, and whatever the equation names is added to them. Every structure has that same count, which stay whole on the slab but are arranged anew, and its energy is taken against the layer alone, as its own search arranged it, which needn't be the lowest way. What is added can squeeze the spectators into the rest of a small cell, which can cost more than on a wide face at this coverage. Only a metal atom that is added, bare or in a complex, may bond to spectators, and not if one of its ligands is their like. Any other bond to one counts as another species, and so as another step. Whether such a layer would form, or last at a process's temperature, isn't tested here. Each reactant and product is at its lowest found, in a cell of its own with the whole layer.", "the_layer_alone_in_rev-vdW-DF2": {"copies_by_their_bonds": {"Cl to 3 Mo": 10}}, "search": "The learned potential PET-MAD began 18 scans and 40 guesses with the bonds half made, tried tops in 96 further arrangements of the spectators, and refined the lowest. DFT tried 3 of its lowest paths, and a lower one may exist. Moves between sites, of the spectators too, are taken to be faster than the step.", "known_errors": ["Against 15 barriers of small molecules on Ru, Rh, Ir and NiAl, derived from measurements (three are those of functionals that match molecular beams, one of them RPBE), the mean absolute error was 0.41 eV (46% of the mean size) in rev-vdW-DF2, 0.50 (55%) in r²SCAN+rVV10, 0.35 (39%) in optB88-vdW and 0.16 (18%) in RPBE. On average rev-vdW-DF2 put the 7 from the gas 0.56 eV (77%) too low, the 5 splittings on the surface 0.29 eV (31%) too low and the 3 recombinations 0.28 eV (22%) too high. In rev-vdW-DF2, 29 differences between them of over 0.2 eV (0.87 on average) were 58% off, and 86% had the right sign. So rev-vdW-DF2 missed our pass mark (0.2 eV and 25%, with differences under 50% off and 85% right in sign). RPBE met it. Trends between faces are barely tested. No measured case had a halogen, a precursor or a large ligand, or was on Mo or a silicide.", "That check is of clean faces. Among spectators only two values were checked, water's binding among O on Ru and CO's barrier to burning among O on Rh (with 0.44 of a layer, against the measured 0.5), and the mean absolute error was 0.18 eV (20% of the mean size) in rev-vdW-DF2, 0.33 (37%) in r²SCAN+rVV10, 0.18 (21%) in optB88-vdW and 0.27 (30%) in RPBE. These are too few for a pass.", "A lower arrangement may exist. A fragment that is no step's reactant has seldom had such a start.", "Of 161 random states and tops on covered faces, a search twice as long from another seed found one lower by over 0.1 eV for 29 (18%), by 1.12 eV at most, and only a higher one for 25. It found one for 1 of the 2 that had none.", "In 14 random cases with no spin in the narrower cells, VASP's r²SCAN+rVV10 gave the saddles' heights over their two ends within 0.008 eV of this program's on average (1.0% of their mean size), and 0.04 eV at worst."], "outcome": "The top is a saddle that was converged on DFT's forces, with a negative curvature along its mode. DFT relaxations from its two sides gave the structures before and after it. Those could stop at 0.05 eV/Å, so either may be a shelf and no true minimum.", "top_above_the_reactants_eV": {"covered": {"rev-vdW-DF2": 0.74, "r²SCAN+rVV10": 0.67, "optB88-vdW": 0.82, "RPBE": 1.56, "range": "0.89 eV, 94% of their mean size (0.15 eV without RPBE)"}, "clean": {"rev-vdW-DF2": 0.25, "r²SCAN+rVV10": 0.25, "optB88-vdW": 0.28, "RPBE": 0.41}}, "top_above_the_free_molecule_eV": {"covered": {"rev-vdW-DF2": 0.54, "r²SCAN+rVV10": 0.43, "optB88-vdW": 0.56, "RPBE": 1.69, "range": "1.26 eV, 157% of their mean size (0.13 eV without RPBE)", "signs": "agree"}, "clean": {"rev-vdW-DF2": -0.6, "r²SCAN+rVV10": -0.72, "optB88-vdW": -0.59, "RPBE": 0.13}}, "top_above_the_products_eV": {"covered": {"rev-vdW-DF2": 1.51, "r²SCAN+rVV10": 1.74, "optB88-vdW": 1.51, "RPBE": 1.2, "range": "0.54 eV, 36% of their mean size (0.23 eV without RPBE)"}, "clean": {"rev-vdW-DF2": 1.82, "r²SCAN+rVV10": 1.94, "optB88-vdW": 1.86, "RPBE": 1.7}}, "reaction_energy_eV": {"covered": {"rev-vdW-DF2": -0.77, "r²SCAN+rVV10": -1.07, "optB88-vdW": -0.69, "RPBE": 0.36, "range": "1.43 eV, 198% of their mean size (0.38 eV without RPBE)", "signs": "differ, but only by RPBE's"}, "clean": {"rev-vdW-DF2": -1.57, "r²SCAN+rVV10": -1.69, "optB88-vdW": -1.58, "RPBE": -1.29}}, "rise_of_the_top_from_the_clean_face_eV": {"rev-vdW-DF2": 1.14, "r²SCAN+rVV10": 1.14, "optB88-vdW": 1.15, "RPBE": 1.55, "range": "0.41 eV, 33% of their mean size (0.01 eV without RPBE)", "signs": "agree"}, "rates": {"about": "By transition-state theory, at kT/h over the highest in free energy of the top and the two sides, with no tunnelling, diffusion or count of equivalent paths. Where two fragments meet, a constant is per site, and is to be multiplied by both coverages. The adsorbate's atoms vibrate harmonically on a rigid slab, with imaginary modes and those under 50 cm⁻¹ raised to that, which understates the entropy of what is loosely bound. They leave out the layer's own vibrations and the entropy of its arrangements.", "°C": [200, 300, 400], "forward": {"rev-vdW-DF2_zero_point_change_to_the_top_eV": -0.14, "rev-vdW-DF2_prefactor_over_the_top_at_300_°C_per_s": "1.5e+10", "log10_rate_constant_per_s": {"rev-vdW-DF2": [3.8, 4.9, 5.6], "r²SCAN+rVV10": [4.6, 5.5, 6.2], "optB88-vdW": [3.0, 4.2, 5.1], "RPBE": [-4.9, -2.3, -0.5], "range": [9.5, 7.8, 6.7], "range_without_RPBE": [1.6, 1.3, 1.1]}}, "backward": {"rev-vdW-DF2_zero_point_change_to_the_top_eV": -0.09, "rev-vdW-DF2_prefactor_over_the_top_at_300_°C_per_s": "3.6e+13", "log10_rate_constant_per_s": {"rev-vdW-DF2": [-1.7, 1.1, 3.0], "r²SCAN+rVV10": [-4.0, -0.9, 1.3], "optB88-vdW": [-1.7, 1.1, 3.0], "RPBE": [1.7, 3.8, 5.4], "range": [5.7, 4.7, 4.1], "range_without_RPBE": [2.3, 2.0, 1.7]}}, "from_the_gas": {"about": "Of an ideal gas that is trapped at every collision, and then either leaves or takes this step, on 15 sites a nm². It assumes a free way to where the path begins, which may be a ready hole in the layer, so the real chance may be orders of magnitude lower.", "collisions_per_site_and_s_at_10_Pa": [14000.0, 13000.0, 12000.0], "log10_chance_per_collision_if_the_way_in_is_free": {"rev-vdW-DF2": [-9.0, -8.1, -7.4], "r²SCAN+rVV10": [-7.8, -7.1, -6.6], "optB88-vdW": [-9.2, -8.3, -7.5], "RPBE": [-21.2, -18.2, -16.0], "range": [13.4, 11.1, 9.4], "range_without_RPBE": [1.4, 1.2, 0.9]}}}, "in_rev-vdW-DF2": {"apart": {"CH3OH*": "it lies clear of the slab", "CH3O*": "O to 3 Mo", "H*": "H to 3 Mo"}, "along_the_path": {"before": {"eV_against_the_top_on_the_structures_mesh": -0.24, "parting_O5–H6_Å": 0.99, "bonded": "O to 2 Mo"}, "top": {"eV_against_the_top_on_the_structures_mesh": 0.0, "parting_O5–H6_Å": 1.2, "bonded": "O to 2 Mo"}, "after": {"eV_against_the_top_on_the_structures_mesh": -1.4, "parting_O5–H6_Å": 2.71, "bonded": "O to 3 Mo; H to 3 Mo"}}, "at_the_top": {"bonds_to_the_slab_Å": {"O5–Mo(s)": [2.25, 2.33]}, "own_bonds_Å": {"C1–H2": 1.1, "C1–H3": 1.1, "C1–H4": 1.1, "C1–O5": 1.45, "O5–H6": 1.2}, "bader_charge_e": -0.33, "bader_charges_e": {"C1": 0.43, "H2": 0.04, "H3": 0.04, "H4": 0.04, "O5": -1.08, "H6": 0.2}, "work_function_eV": {"the_layer_alone": 4.63, "with_it": 4.3}, "wavenumbers_cm-1": "1135i 110 150 198 252 296 339 771 928 1097 1118 1297 1401 1426 1438 2941 3026 3031", "to_the_nearest_spectators_Å": ["O5–Cl(l) 2.91", "H6–Cl(l) 2.98", "H6–Cl(l) 3.07"], "structure_Å": "C1 0.00 0.00 2.94; H2 1.00 -0.26 3.32; H3 -0.76 -0.61 3.45; H4 -0.20 1.07 3.11; O5 -0.05 -0.27 1.53; H6 0.55 -1.22 1.10; Mo(s) 1.17 0.30 -0.38; Mo(s) -1.46 0.31 -0.12; Cl(l) -2.95 -0.44 1.76; Cl(l) 1.75 -3.89 1.69; Cl(l) 3.55 -1.36 1.73"}}, "notes": ["CH3OH* is bound differently on the clean face (O to 1 Mo), so the two faces' values are of unlike states.", "In RPBE the reactant lies above the free molecule at this structure, so barriers and rates from that state mean little there."], "run_times": ["a search for a fragment's layers with the learned potential PET-MAD (80 atoms): 1,005 s on 16 vCPUs (AMD EPYC).", "anneals by molecular dynamics, and relaxations with a learned potential, and not DFT (74 atoms): 76 s on one shared H100.", "relaxations with a learned potential, and not DFT (74 atoms): 2 s on one shared H100.", "rev-vdW-DF2 relaxation of a slab in our DFT code, 5 runs (74 atoms): 46 to 179 s each on 16 vCPUs (AMD EPYC, Intel Xeon).", "rev-vdW-DF2 single point on a slab in our DFT code, with a search for lower electronic states, 4 runs (74 to 80 atoms): 24 to 543 s each on 16 vCPUs (AMD EPYC).", "a search for a fragment's poses with the learned potential PET-MAD (70 atoms): 112 s on 16 vCPUs (AMD EPYC).", "a search for a step's saddles with the learned potential PET-MAD, 2 runs (70 to 80 atoms): 804 to 1,876 s each on 16 vCPUs (AMD EPYC).", "a search for a fragment's poses among spectators with the learned potential PET-MAD (80 atoms): 420 s on 16 vCPUs (Intel Xeon).", "rev-vdW-DF2 search for a saddle and its ends in our DFT code, with the learned potential PET-MAD choosing the steps (80 atoms): 1,832 s on 16 vCPUs (Intel Xeon).", "r²SCAN+rVV10 single point on a slab in our DFT code, with a search for lower electronic states, 2 runs (74 to 80 atoms): 152 to 314 s each on 16 vCPUs (AMD EPYC, Intel Xeon).", "optB88-vdW single point on a slab in our DFT code, with a search for lower electronic states, 2 runs (74 to 80 atoms): 42 to 84 s each on 16 vCPUs (AMD EPYC).", "RPBE single point on a slab in our DFT code, with a search for lower electronic states, 2 runs (74 to 80 atoms): 41 to 67 s each on 16 vCPUs (AMD EPYC, Intel Xeon).", "rev-vdW-DF2 force constants of an adsorbate by finite differences in our DFT code (80 atoms): 803 s on 16 vCPUs (Intel Xeon)."]}